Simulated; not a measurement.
{"formula": "Sc3TiSb4", "space_group": "Cmmm", "property": "plasma frequency and Fermi velocity", "method": {"name": "r²SCAN", "program": "The DFT code and BoltzTraP2 26.3.1", "known_error": "In our tests on 28 metals, its plasma frequencies missed the measured ones by 13% in the median and were mostly too high, most of all in the magnets Fe and FeSn, at 1.7 and 2.6 times the measured."}, "notes": ["BoltzTraP2 interpolated the bands from 396 irreducible k-points. The sums over the Fermi surface are at 300 K, without spin–orbit coupling, averaged over magnetic domains. The plasma frequency is Drude's, unscreened. All electrons are taken to have one mean free path λ, which isn't calculated. Correlations that make electrons heavier are left out.", "These are the figures of the magnetic order that is given, and can change much with that order.", "The remaining notes are on the crystal's structure and ground state.", "r²SCAN can give a metal moments that are too large, or that the real one lacks, and can choose the wrong order."], "values": {"plasma_frequency_eV": 1.96, "rms_fermi_velocity_1e5_m_per_s": 3.9, "resistivity_times_mean_free_path_1e-16_ohm_m2": 53.2, "lowest_plasma_frequency_eV": 1.69, "highest_plasma_frequency_eV": 2.22, "resistivity_times_mean_free_path_along_best_axis_1e-16_ohm_m2": 39.8, "resistivity_times_mean_free_path_along_worst_axis_1e-16_ohm_m2": 70.7}, "structure": {"cell": {"a": 8.232, "b": 11.623, "c": 4.102}, "sites": [["Sc", "2a", 0, 0, 0], ["Sc", "4f", 0.25, 0.25, 0.5], ["Ti", "2b", 0.5, 0, 0], ["Sb", "4h", 0.2583, 0, 0.5], ["Sb", "4i", 0, 0.2537, 0]], "relaxed_in": "r²SCAN", "starting_structure": "a calculated one from the Alexandria database"}, "ground_state": {"method": "r²SCAN", "program": "dft", "energy_above_hull_meV_per_atom": 52, "magnetic_order": "antiferromagnetic"}, "notes_on_the_results": {"notes": ["The plasma frequency is 2.22 eV along c, 1.94 along b and 1.69 along a, with a root mean square of 1.96. On their own k-mesh, these sums have 0.24 states per eV and atom at the Fermi level.", "The resistivity times λ is 39.8 × 10⁻¹⁶ Ω m² along c, 58.4 along b and 70.7 along a, with a harmonic mean of 53.2."]}, "run_times": {"this_property": ["r²SCAN single point with band energies, 5 runs (16 atoms, 216 k-points, spin-polarised): from 69 s (bands at 64 k-points) to 2.5 min (bands at 320 k-points) on 16 vCPUs (AMD EPYC), summing to 9.6 min.", "BoltzTraP2, band interpolation and Boltzmann transport, 3 runs (16 atoms, 16 bands): from 4 s (64 irreducible k-points) to 5 s (396 irreducible k-points) on 4 vCPUs (AMD EPYC), summing to 14 s.", "Together these used 2.6 vCPU-hours."]}}